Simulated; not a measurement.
{"formula": "Sc6Ni16Si7", "space_group": "Fm-3m", "property": "a calculation that gave no result", "of": {"calculation": "magnetocrystalline anisotropy", "settings": {"functional": "r2SCAN", "self-consistent": false}}, "method": {"name": "magnetocrystalline anisotropy, for the crystal as relaxed in r²SCAN", "program": "dft"}, "caution": "The crystal's structure or ground state is in some doubt; see the notes after the results.", "structure": {"cell": {"a": 11.354}, "sites": [["Sc", "24e", 0.2883, 0, 0], ["Ni", "32f", 0.1195, 0.1195, 0.1195], ["Ni", "32f", 0.3309, 0.3309, 0.3309], ["Si", "4a", 0, 0, 0], ["Si", "24d", 0, 0.25, 0.25]], "relaxed_in": "r²SCAN", "starting_structure": "a calculated one from the Materials Project"}, "ground_state": {"method": "r²SCAN", "program": "dft", "energy_above_hull_meV_per_atom": 0, "magnetic_order": "ferromagnetic", "kind_of_order_is_decided_in_this_method": false}, "notes_on_the_results": {"notes": ["No orbital moments are given, since the spins' response to spin–orbit coupling could not be solved. By its cubic symmetry the crystal has no anisotropy of second order.", "The remaining notes are on the crystal's structure and ground state.", "The magnetic order is undecided, since the lowest states are too close to rank with confidence. DFT often gives a metal weak moments that the real one lacks, so this one's may not be real."]}, "run_times": {"this_calculation": ["r²SCAN single point with force-theorem magnetic anisotropy, stopped by an error (29 atoms, 5×5×5 k-mesh, spin-polarised): 62 s on 16 vCPUs (AMD EPYC)."]}}